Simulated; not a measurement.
{"formula": "MnAg3Zn12", "space_group": "P4/mmm", "property": "orbital make-up of the electronic states", "method": {"name": "r²SCAN, with Löwdin's projections of the states", "program": "our DFT code", "known_error": "In our tests on 61 crystals, our DFT code and VASP agreed within 0.05 eV on a centre and 1 point on a share nine times in ten, but another choice of orbitals often changes a share by 10 to 60% of itself, and typically moves a centre by 0.1 eV, or by 0.3 for an early metal's d and 0.7 for a metal's p."}, "notes": ["Our DFT code projects the states on free atoms' orbitals, made orthogonal by Löwdin's method, and our own script averages over energy, so counts and shares are approximate.", "A shell's centre is the mean energy of the middle 80% of its filled states, over all its element's atoms, and its marks are the means around their 10% and 90% points. Its count includes its share of the bonds, so a formally empty shell has one too.", "In our tests against measurement (in arXiv:1505.05245 and arXiv:2007.11150), r²SCAN put the d states of Zn and Cd 1.6 to 3.2 eV too high.", "Energies are from the Fermi level, and states are counted down to −12 eV, or −17 for Zn 3d. A shell may have gaps between its marks, so its centre is a mean and needn't be a level. Weight in a distant band can pull a mark far out, and the centre too.", "Densities of states are of both spins, and are converged to about 5%, except beside narrow peaks and in dips. Those at the Fermi level are averaged over about 0.1 eV, so beside a steep edge they take in its tail.", "The remaining notes are on the crystal's structure and ground state.", "r²SCAN can give a metal moments that are too large, or that the real one lacks, and can choose the wrong order."], "caution": "Some of these results are doubtful; see the notes after them.", "values": {"filled_shells": {"Mn 3d": {"electrons_per_atom": 5.9, "centre_eV": -2.79, "lower_mark_eV": -4.4, "upper_mark_eV": -0.8}, "Ag 4d": {"electrons_per_atom": 9.8, "centre_eV": -5.78, "lower_mark_eV": -7.4, "upper_mark_eV": -4.8}, "Zn 3d": {"electrons_per_atom": 10.0, "centre_eV": -7.92, "lower_mark_eV": -8.5, "upper_mark_eV": -7.2}}, "states_at_the_fermi_level_per_eV_per_atom": 0.27, "mean_states_per_eV_per_atom_in_ranges_from_the_fermi_level": {"−1.5 to 0 eV": 0.29, "−0.3 to 0 eV": 0.3, "0 to 0.3 eV": 0.26, "0 to 1.5 eV": 0.29}, "shares_at_the_fermi_level_percent": {"Mn 3d": 17, "Ag 4d": 3, "Zn 3d": 2, "the rest": 79}, "states_at_the_fermi_level_per_eV_per_atom_of_its_element": {"Mn 3d": 0.71, "Ag 4d": 0.036, "Zn 3d": 0.006}}, "structure": {"cell": {"a": 3.892, "c": 15.38}, "sites": [["Mn", "1a", 0, 0, 0], ["Ag", "1b", 0, 0, 0.5], ["Ag", "2g", 0, 0, 0.2456], ["Zn", "1c", 0.5, 0.5, 0], ["Zn", "1d", 0.5, 0.5, 0.5], ["Zn", "2h", 0.5, 0.5, 0.2488], ["Zn", "4i", 0, 0.5, 0.1198], ["Zn", "4i", 0, 0.5, 0.3732]], "relaxed_in": "r²SCAN", "starting_structure": "a calculated one from the Alexandria database"}, "ground_state": {"method": "r²SCAN", "program": "our DFT code", "energy_above_hull_meV_per_atom": 33, "magnetic_order": "antiferromagnetic"}, "notes_on_the_results": {"notes": ["Within 1.5 eV of the Fermi level the density of states, per eV and atom and averaged over about 0.1 eV, is highest (0.32) at −0.85 eV. Within 1.5 eV of the Fermi level it is lowest (0.24) at −1.35 eV.", "The rest of the states lies in shells that aren't named, such as most elements' outer s, or in no orbital, as between the atoms. At the Fermi level it is so large that the named shells are a poor description. Most metals' empty p shells aren't projected on, so their neighbours' counts and shares take in part of that weight."]}, "run_times": {"this_property": ["Our DFT code, r²SCAN single point with density of states (32 atoms, 243 k-points, 867-point k-mesh for the density of states, spin-polarised): 2.4 min on 16 vCPUs (AMD EPYC)."]}}